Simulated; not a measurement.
{"subject": "Segregation of Ar to the coincidence interface of Cu(111) with β-Si3N4(0001)", "series": ["Guests at the coincidence interface of Cu(111) with β-Si3N4(0001), in which the guest changes", "Ar at the interfaces of Cu (fcc), in which the other material or the faces that meet changes"], "method": "Plane-wave PAW r²SCAN, at a cutoff of 510 eV, with no spin–orbit coupling, zero-point energy or entropy. The periodic cell has 116 sites and one guest for every 0.50 nm² of the interface, 7.6 Å from its images. Its size is fixed, and its second interface, whose atoms are held, is 14.0 Å away across the Cu. The learned potential PET-MAD proposed forms at the interface from 58 starts. r²SCAN relaxed 6 of those forms, mostly the likeliest to be lowest. The perfect crystal, in a cell of 108 sites, was searched likewise. The starts had the guest both on sites and in holes, and an atom that it replaces goes to the perfect crystal. A guest beside a vacancy wasn't tried, and a large one may lie lower there. Nor was it tried on the sites of the Si3N4 or inside that, where it may lie lower. Relaxations ran to 0.015 eV/Å, looser than the program's default, on 6 k-points with a Gaussian smearing of 0.25 eV. Each energy is a single point on 42 k-points, at a smearing of 0.15 eV, with a search for lower electronic states, extrapolated to no smearing. In those the program solves a few k-points and interpolates to the rest, which isn't its default, and the search's trials take a coarser mesh. The other cells' meshes are about as dense. The other methods are such single points on r²SCAN's lowest structures, scaled to their own volume of Cu: PBEsol (480 eV, lengths × 0.9964) and RPBE (480 eV, lengths × 1.0269). Neighbours are an element's atoms up to 1.25 times as far as its nearest. A segregation energy is a form's energy less that of the guest's lowest form in the perfect crystal, so a negative one means that the interface binds it. Whether the guest would dissolve or precipitate isn't tested.", "known_errors": "In our tests on 6 cases at interfaces, twice the area moved the lowest segregation energy by 0.04 eV on average (8% of the mean size, and at most 0.11 eV), and the change in the work of separation by 0.07 eV on average (8% of the mean size, and at most 0.18 eV). Harder searches on other potentials found a form over 0.05 eV lower, in the bulk or at the interface, in none of 20 random cases, and on the faces in 4 of 20. None of those tests had a compound wire or SiO2. ", "lab_check": "Too few measurements could be compared to pass or fail our segregation energies at interfaces. Against the only one, a loosely measured enthalpy at Al's interface with Al₂O₃, r²SCAN bound the guest too weakly, by 57% of the measured size.", "clean_interface": {"method": "r²SCAN", "surface_cells_of_wire_and_partner": [9, 1], "angle_between_their_shortest_lattice_vectors_deg": 0.0, "wire_strain_percent": 0, "partner_principal_strains_percent": [-0.3, -0.3], "wire_thickness_A": 14.0, "partner_thickness_A": 11.8, "wire_atoms_in_a_full_layer": 9, "wire_atoms_added_at_the_interface": -3, "wires_outer_layers": [{"atoms": 6, "spacing_from_the_partners_first_layer_A": 1.36}], "pairs_across_the_interface": {"Cu-N": {"shortest_A": 2.0, "within_2.44_A": {"pairs_per_nm2": 12.0, "mean_A": 2.01}}, "Cu-Si": {"shortest_A": 2.43, "within_2.92_A": {"pairs_per_nm2": 12.0, "mean_A": 2.51}}}, "work_of_separation_J_m2": 2.74, "parted_face": "The faces keep the interface's own arrangement or number of atoms, so they aren't both perfect.", "work_of_adhesion_against_a_perfect_face_J_m2": 2.17, "work_of_parting_one_layer_within_the_wire_J_m2": 2.68, "found_by": "learned potentials' searches over translations and the number of the wire's atoms, with the lowest forms relaxed in r²SCAN. The orientation and termination were chosen, and the interface was kept sharp."}, "in_the_perfect_crystal": [{"form": "in place of Cu", "r²SCAN": {"site_without_the_guest": {"neighbours": "12 Cu at a mean 2.53 Å", "Voronoi_volume_A3": 11.4}, "guest_to_neighbours_A": {"Cu": [2.67, 2.67, 2.67, 2.67, 2.67, 2.67, 2.67, 2.67, 2.67, 2.67, 2.67, 2.67]}, "guest_Voronoi_volume_A3": 13.4, "largest_move_of_the_host_A": 0.14, "guest_Bader_charge_e": -0.15}}], "at_the_interface": [{"form": "in place of Cu, 2.0 Å from the plane (the roomiest site)", "such_places_per_nm2": 6.02, "r²SCAN": {"site_without_the_guest": {"neighbours": "10 Cu at a mean 2.51 Å", "Voronoi_volume_A3": 13.0}, "guest_off_that_site_A": 0.95, "guest_to_neighbours_A": {"Cu": [2.45, 2.51, 2.63, 2.68, 2.8, 3.02, 3.04], "N": [2.77, 3.32], "Si": [3.1, 3.12, 3.76]}, "guest_Voronoi_volume_A3": 16.5, "largest_move_of_the_host_A": 0.33, "guest_Bader_charge_e": -0.1, "segregation_energy_eV": -2.28}}, {"form": "in place of Cu, 0.7 Å from the plane", "such_places_per_nm2": 6.02, "r²SCAN": {"site_without_the_guest": {"neighbours": "1 N at a mean 2.01 Å, 7 Cu at a mean 2.57 Å and 3 Si at a mean 2.94 Å", "Voronoi_volume_A3": 12.8}, "guest_off_that_site_A": 0.34, "guest_to_neighbours_A": {"Cu": [2.51, 2.65, 2.74, 2.75, 2.75, 2.76, 2.81], "N": [2.58, 2.94, 2.95], "Si": [2.93, 3.23, 3.23, 3.4]}, "guest_Voronoi_volume_A3": 15.9, "largest_move_of_the_host_A": 0.46, "guest_Bader_charge_e": -0.08, "segregation_energy_eV": -1.77}}, {"form": "near a site of Cu, whose atom it has pushed into a hole, 0.6 Å from the plane", "such_places_per_nm2": 6.02, "r²SCAN": {"site_without_the_guest": {"neighbours": "1 N at a mean 2.01 Å, 7 Cu at a mean 2.57 Å and 3 Si at a mean 2.94 Å", "Voronoi_volume_A3": 12.8}, "guest_off_that_site_A": 0.73, "guest_to_neighbours_A": {"Cu": [2.54, 2.6, 2.6, 2.69, 2.74, 2.76, 3.1], "N": [2.64, 2.84, 2.84], "Si": [3.19, 3.21, 3.22, 3.71, 3.72]}, "guest_Voronoi_volume_A3": 15.6, "largest_move_of_the_host_but_for_the_pushed_atom_A": 0.59, "guest_Bader_charge_e": -0.08, "segregation_energy_eV": -1.5}}, {"form": "near a site of Cu, whose atom it has pushed into a hole, 0.6 Å from the plane", "such_places_per_nm2": 6.02, "r²SCAN": {"site_without_the_guest": {"neighbours": "1 N at a mean 2.01 Å, 7 Cu at a mean 2.57 Å and 3 Si at a mean 2.94 Å", "Voronoi_volume_A3": 12.8}, "guest_off_that_site_A": 0.76, "guest_to_neighbours_A": {"Si": [2.39], "Cu": [2.55, 2.59, 2.97, 3.06, 3.17], "N": [2.66, 2.81, 2.84, 2.99]}, "guest_Voronoi_volume_A3": 17.2, "largest_move_of_the_host_but_for_the_pushed_atom_A": 0.7, "guest_Bader_charge_e": -0.11, "segregation_energy_eV": -1.28}}, {"form": "in place of Cu, 0.6 Å from the plane", "such_places_per_nm2": 6.02, "r²SCAN": {"site_without_the_guest": {"neighbours": "1 N at a mean 2.00 Å, 7 Cu at a mean 2.52 Å and 2 Si at a mean 2.69 Å", "Voronoi_volume_A3": 12.2}, "guest_off_that_site_A": 0.87, "guest_to_neighbours_A": {"Si": [2.31], "Cu": [2.46, 2.51, 2.72, 2.88, 2.93], "N": [2.64, 2.74, 2.95, 3.13]}, "guest_Voronoi_volume_A3": 15.9, "largest_move_of_the_host_A": 0.58, "guest_Bader_charge_e": -0.13, "segregation_energy_eV": -0.97}}, {"form": "near a site of Cu, whose atom it has pushed into a hole, 0.7 Å from the plane", "such_places_per_nm2": 6.02, "r²SCAN": {"site_without_the_guest": {"neighbours": "1 N at a mean 2.00 Å, 7 Cu at a mean 2.52 Å and 2 Si at a mean 2.69 Å", "Voronoi_volume_A3": 12.2}, "guest_off_that_site_A": 1.23, "guest_to_neighbours_A": {"Cu": [2.45, 2.52, 2.65, 2.93, 2.96], "N": [2.7, 2.82, 2.94], "Si": [2.97, 3.04, 3.15]}, "guest_Voronoi_volume_A3": 17.3, "largest_move_of_the_host_but_for_the_pushed_atom_A": 1.43, "guest_Bader_charge_e": -0.08, "segregation_energy_eV": -0.61}}], "lowest_form": {"segregation_energy_eV": {"r²SCAN": -2.28, "PBEsol": -2.15, "RPBE": -2.11}, "agreement": "The methods agree on the sign. In r²SCAN, PBEsol and RPBE the interface binds the guest. They span 0.17 eV, or 7% of the largest."}, "cohesion": {"method": "The cell is parted between its two materials by 13 Å of vacuum, with a dipole correction, and relaxed. The change in the work of separation is the guest's energy on the faces less that in its lowest form at the interface (Rice and Wang's measure), so a positive one strengthens it and a negative one embrittles it. This is ideal brittle parting, with no plasticity, and it matters only as far as the guest gathers there. r²SCAN relaxed 10 of the potential's forms on the faces. Some places that would also draw an added Cu atom out of the perfect crystal aren't counted for an added guest. The two materials stay joined at the cell's second interface.", "lab_check": "This sort missed its lab check, of the sign of a guest's effect on adhesion. With the guest in the lowest form that counted on either face, r²SCAN (in some cases r²SCAN+rVV10) had the right sign in 12 of 13 cases where it lowers a measured adhesion, and in 6 of 11 where it raises one (3 of 11 before we found values on oxides' faces unsound, and stopped counting them). With the guest kept on the wire's face those were 9 of 13 and 9 of 11. Most of the measurements are loose, and a bare face can be far more reactive than a real one.", "doubts": ["Some of these results are doubtful; see the notes after them."], "with_the_guest_on_the_face_of_the_wire": {"form": "added, 2.2 Å beyond the outermost plane of the face of Cu", "r²SCAN": {"guest_to_neighbours_A": {"Cu": [3.7, 3.73, 3.78, 4.43, 4.44, 4.44, 4.45, 4.47, 4.47, 4.5, 4.5, 4.52]}, "largest_move_of_the_host_A": 0.03, "guest_Bader_charge_e": -0.03, "change_in_work_function_eV": -0.06, "segregation_energy_eV": -6.07}, "change_in_work_of_separation_eV_per_guest": {"r²SCAN": -3.79, "PBEsol": -3.69, "RPBE": -3.64}, "at_this_coverage": {"r²SCAN": {"J_m2": -1.22, "percent_of_the_clean_work": -44.5}}, "agreement": "The methods agree on the sign. In r²SCAN, PBEsol and RPBE it lowers the work of this parting, which isn't the easiest. They span 0.15 eV, or 4% of the largest."}, "with_the_guest_on_the_face_of_the_other_material": {"form": "added, 2.3 Å beyond the outermost plane of the face of Si3N4", "r²SCAN": {"guest_to_neighbours_A": {"Si": [3.06], "N": [3.36, 3.42, 3.65, 3.72, 4.01]}, "largest_move_of_the_host_A": 0.03, "guest_Bader_charge_e": 0.0, "change_in_work_function_eV": -0.35, "segregation_energy_eV": -6.07}, "change_in_work_of_separation_eV_per_guest": {"r²SCAN": -3.79, "PBEsol": -3.72, "RPBE": -3.63}, "at_this_coverage": {"r²SCAN": {"J_m2": -1.22, "percent_of_the_clean_work": -44.5}}, "agreement": "The methods agree on the sign. In r²SCAN, PBEsol and RPBE it lowers the work of separation of the interface. They span 0.16 eV, or 4% of the largest."}, "notes_on_the_results": {"doubts": ["The clean Cu parts more easily within itself, so this isn't where the joint would break, and its own atoms may also gain by staying on the other face.", "So its faces are metastable, and the value of a guest that disturbs them is unsure by up to about 0.7 eV.", "The bare Si3N4 is rough and soft. "]}}, "structure": {"about": "The lowest form at the interface, relaxed in r²SCAN, in Å, from the guest outwards. The interface is normal to z.", "cell": [[7.585, 0.0, 0.0], [-3.792, 6.569, 0.0], [0.0, 0.0, 25.863]], "atoms": "Ar 0.00 0.00 0.00; Cu -1.00 2.02 -0.96; Cu -2.31 -0.30 -0.91; Cu 1.85 -1.20 1.43; Cu 1.67 1.93 -0.82; N -0.81 0.30 2.63; Cu -0.94 -2.53 -0.77; Cu 2.90 -0.33 -0.78; Cu 1.62 -2.47 -0.76; Si 0.53 1.43 2.70; Cu -0.95 0.44 -2.92; Si -0.56 -1.44 2.71; Cu 1.60 0.42 -2.85; N 1.90 0.36 2.70; Cu 0.33 -1.75 -2.83; Cu 0.36 -3.16 1.29; Cu -0.84 3.13 1.30; Cu 3.13 1.08 1.28; Cu 1.62 3.13 1.28; Si -2.45 0.93 2.70; Cu 0.36 2.62 -2.89; Cu -2.19 -1.78 -2.85; Cu -3.45 1.90 -0.77; N -2.19 -2.03 2.71; N -2.20 2.64 2.71; Cu 2.85 -1.76 -2.85; Cu -2.23 2.64 -2.89; Cu -3.48 0.44 -2.89; N 0.19 -1.91 4.20; Cu 4.36 -1.05 1.29; N 0.56 2.33 4.19; Cu 4.12 -2.51 -0.74; Si 2.73 -0.14 4.13; Cu 0.35 1.13 -4.92; Cu -0.91 -1.05 -4.92; Cu 1.61 -1.05 -4.92; Si 1.58 -2.94 4.14; N -3.26 0.53 4.19; N 2.94 -1.87 4.04; Cu -2.19 1.15 -4.94; N -0.84 0.32 5.59; Si 0.54 1.36 5.62; Cu 2.88 1.15 -4.93; Si -0.65 -1.39 5.62; Cu 0.34 -3.23 -4.92; N 1.94 0.34 5.60; Cu -4.72 2.62 -2.87; Si -2.42 1.00 5.62; N -2.23 -2.08 5.61; Cu 4.14 -1.05 -4.92; Cu 2.88 -3.24 -4.93; N -2.23 2.72 5.62; Si 4.54 -2.53 4.13; Cu 0.35 -0.33 -7.00; Cu -0.89 1.83 -6.99; N 0.16 -1.88 7.08; Cu -2.14 -0.33 -7.00; Cu 1.62 1.85 -6.96; Cu -0.89 -2.52 -6.96; N 0.56 2.31 7.07; Cu 2.89 -0.33 -6.97; Si 2.74 -0.14 7.06; Cu 1.62 -2.53 -6.97; Si 1.56 -2.89 7.06; N -3.26 0.56 7.07; N 2.94 -1.86 7.04; Cu -3.42 1.84 -6.97; Cu 5.40 -3.23 -4.92; Cu 4.17 -2.53 -6.97; N -0.85 0.33 8.52; Si 0.53 1.37 8.52; Si -0.65 -1.38 8.52; N 1.93 0.35 8.51; Si 4.53 -2.54 7.06; Si -2.44 1.02 8.53; N -2.23 -2.08 8.51; Cu 1.61 0.40 -9.01; Cu 0.38 -1.81 -9.03; N -2.26 2.74 8.51; Cu -0.88 0.37 -9.30; Cu 0.37 2.55 -9.02; Cu -2.10 -1.80 -9.00; Cu -2.15 2.51 -9.00; Cu 2.91 -1.82 -8.99; Cu -3.39 0.36 -9.02; N 0.15 -1.86 9.98; N 0.55 2.31 9.97; Si 2.74 -0.13 9.96; Cu -4.67 2.56 -8.96; Si 1.55 -2.88 9.96; N -3.27 0.57 9.97; N 2.93 -1.85 9.98; Cu 1.66 -1.00 -10.99; Si 4.52 -2.54 9.96; Cu 2.88 1.10 -10.97; Cu 0.43 1.17 -11.35; Cu -0.79 -1.19 -11.35; Cu -0.96 3.20 -10.99; N -0.86 0.34 11.48; Si 0.52 1.38 11.45; Si -0.65 -1.37 11.45; N 1.91 0.36 11.40; Cu -2.22 1.05 -11.35; Si -2.45 1.02 11.45; N -2.23 -2.06 11.40; Cu 4.30 -1.17 -10.99; Cu -3.38 3.21 -10.97; N -2.26 2.74 11.40; Cu 5.51 -3.27 -10.97; N 0.16 -1.86 12.88; N 0.54 2.33 12.88; Si 2.74 -0.09 12.84; Si 1.51 -2.89 12.84; N 2.93 -1.84 12.84; N -3.28 0.57 12.88; Si 4.55 -2.55 12.84"}, "run_times": ["relaxations with the learned potential PET-MAD, which propose the guest's sites, 3 runs (108 to 116 atoms): 138 to 388 s each on 16 vCPUs (AMD EPYC).", "r²SCAN relaxation, 29 runs (108 to 117 atoms): 95 to 2,687 s each on 8 vCPUs (AMD EPYC, AMD EPYC 9755, Intel Xeon).", "r²SCAN single point, with a search for lower electronic states, in the DFT code, 3 runs (108 to 116 atoms): 29 to 62 s each on one H200.", "r²SCAN single point, with a search for lower electronic states, in the DFT code, 10 runs (108 to 117 atoms): 477 to 943 s each on 16 vCPUs (AMD EPYC, Intel Xeon, Intel Xeon 6975P-C).", "PBEsol stresses of the perfect crystal, for its lattice, in the DFT code (1 atoms): 4 s on 16 vCPUs (AMD EPYC).", "PBEsol single point, with a search for lower electronic states, in the DFT code, 5 runs (108 to 117 atoms): 266 to 1,297 s each on 16 vCPUs (AMD EPYC, AMD EPYC 9755, Intel Xeon).", "PBEsol single point, with a search for lower electronic states, in the DFT code, 2 runs (108 to 116 atoms): 22 to 25 s each on one H200.", "RPBE stresses of the perfect crystal, for its lattice, in the DFT code (1 atoms): 5 s on 16 vCPUs (AMD EPYC).", "RPBE single point, with a search for lower electronic states, in the DFT code, 5 runs (108 to 117 atoms): 354 to 1,448 s each on 16 vCPUs (AMD EPYC, Intel Xeon).", "RPBE single point, with a search for lower electronic states, in the DFT code (108 atoms): 30 s on one H100.", "RPBE single point, with a search for lower electronic states, in the DFT code, 2 runs (116 atoms): 24 to 31 s each on one H200.", "PBEsol single point, with a search for lower electronic states, in the DFT code (116 atoms): 34 s on one H100."]}